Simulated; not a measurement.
{"formula": "Dy3Ni13B2", "space_group": "P6/mmm", "property": "core-level shift in X-ray photoemission", "of": {"line": "Dy 3d", "reference": "dysprosium, in space group 194"}, "method": {"name": "r²SCAN without spin–orbit coupling, with a core electron lifted to the Fermi level on one atom in a supercell of 108 atoms, and the valence electrons relaxed (ΔSCF). Our own script subtracts the reference crystal's result", "program": "VASP 6.6.1", "known_error": "We have set no line of Dy against a measurement, and it may miss by more than other elements' did. Our only tests on magnets were ten lines of Fe, Co, Ni, NiO, Co₃Sn₂S₂, CuBi₂O₄ and VN (to which r²SCAN gives moments), of which divalent Cu's lay 1.5 eV below the measured one, and the others from 0.7 below to 0.4 above, while in ionic oxides without moments most lines were about 1 eV too high."}, "notes": ["The 4f shell of Dy is frozen as in the trivalent ion, so it neither screens a hole nor couples to it. A real line is a multiplet, and lies several eV away if the ion has another valence.", "The sites of Dy are numbered as the structure lists them, and a value without a site is the mean over its atoms.", "A positive shift is a higher binding energy than the reference's. The initial-state part is from the level's depth in the ground state, and the screening part is positive where the hole is screened less well than in the reference. Satellites, vibrations and surfaces are left out.", "The level's depth is from the crystal's own cell, and the screening part from two runs of the supercell with the same settings, with the hole and without. There the hole's atom is a species of its own, and the others may have softer PAW files.", "The reference was calculated at its structure as relaxed in r²SCAN.", "The remaining notes are on the crystal's structure and ground state.", "Dy is calculated as trivalent, with its 4f electrons held in the core, so their moment and levels are left out. Its PAW file is pslibrary's, regenerated with an added f projector that was set by agreement with VASP."], "caution": "The crystal's structure or ground state is in some doubt; see the notes after the results.", "structure": {"cell": {"a": 4.895, "c": 10.793}, "sites": [["Dy", "1a", 0, 0, 0], ["Dy", "2e", 0, 0, 0.3274], ["Ni", "3g", 0.5, 0, 0.5], ["Ni", "4h", "1/3", "2/3", 0.3198], ["Ni", "6i", 0.5, 0, 0.134], ["B", "2c", "1/3", "2/3", 0]], "relaxed_in": "r²SCAN", "starting_structure": "a calculated one from the Materials Project"}, "values": {"binding_energy_shift_eV": -0.04, "initial_state_part_eV": -0.68, "screening_part_eV": 0.64, "binding_energy_shift_by_site_eV": {"Dy1": -0.2, "Dy2": 0.03}, "initial_state_part_by_site_eV": {"Dy1": -0.87, "Dy2": -0.59}, "screening_part_by_site_eV": {"Dy1": 0.67, "Dy2": 0.62}, "counted_from": "the Fermi level", "reference_counted_from": "the Fermi level"}, "ground_state": {"method": "r²SCAN", "program": "our DFT code", "energy_above_hull_meV_per_atom": 3, "magnetic_order_without_4f_moments": "antiferromagnetic", "kind_of_order_is_decided_in_this_method": false}, "notes_on_the_results": {"notes": ["Only the shift is given, since we have no measured line of the reference to set a scale.", "The spins were started in the crystal's antiferromagnetic order. The reference, dysprosium, is calculated with no moments allowed, so any shift includes what the moments themselves do.", "The remaining notes are on the crystal's structure and ground state.", "The magnetic order is undecided, since the lowest states are too close to rank with confidence. DFT often gives a metal weak moments, outside its 4f shells, that the real one lacks, so this one's may not be real. In the real crystal, ordered 4f spins can induce such weak moments, and set their order."]}, "run_times": {"this_property": ["VASP, r²SCAN ground state with its core levels, 2 runs: 18 s (2 atoms, 3,888 k-points) and 77 min (36 atoms, 300 k-points, spin-polarised) on 16 vCPUs.", "VASP, r²SCAN ΔSCF core-level binding energy from a ground state and a core-hole run, 3 runs: from 6.1 min (36 atoms, 3×3×3 k-mesh) to 3.1 h (108 atoms, 32 k-points, spin-polarised) on 16 vCPUs, summing to 5.5 h.", "Together these used 109 vCPU-hours.", "Its runs, timed or not, include those on its reference."]}}